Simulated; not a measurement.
{"formula": "C10H18Cl2CoN6", "space_group": "P-1", "property": "Bader charges", "method": {"name": "r²SCAN+rVV10, with Bader's analysis of the density", "program": "our DFT code", "known_error": "In our tests on over 100 crystals, our DFT code's and VASP's mean charges of an element differed by 0.01 e in the median, and by about 0.3 e at most, in perchlorates, where our DFT code's match a calculation with all the electrons."}, "notes": ["Sites are numbered by element in the order of the structure's list, and are given only where an element's atoms differ by 0.05 e or more.", "A Bader charge is not an oxidation state: in a salt it's usually smaller, and in an alloy it also counts how the atoms share the space.", "Our own script averages the atoms' charges, and gives any maximum of the density on a bond between two like atoms of a non-metal or metalloid to those atoms.", "The remaining notes are on the crystal's structure and ground state.", "Without a U, the gap in r²SCAN+rVV10 of a compound with moments on an open d shell can be several times too narrow.", "r²SCAN+rVV10 can choose the wrong magnetic order, or give one to a crystal that really has none."], "structure": {"cell": {"a": 9.063, "b": 8.938, "c": 9.884, "alpha": 93.9, "beta": 105.96, "gamma": 108.68}, "sites": [["Co", "2i", 0.1436, 0.2677, 0.3418], ["C", "2i", 0.0436, 0.9367, 0.1595], ["C", "2i", 0.1197, 0.7739, 0.4507], ["C", "2i", 0.1281, 0.8415, 0.1237], ["C", "2i", 0.1359, 0.1067, 0.8694], ["C", "2i", 0.1614, 0.7201, 0.5903], ["C", "2i", 0.2794, 0.6322, 0.7821], ["C", "2i", 0.2941, 0.9349, 0.1761], ["C", "2i", 0.2915, 0.6681, 0.6501], ["C", "2i", 0.3843, 0.5723, 0.891], ["C", "2i", 0.4419, 0.9003, 0.1695], ["N", "2i", 0.0611, 0.6819, 0.0503], ["N", "2i", 0.0733, 0.7146, 0.6812], ["N", "2i", 0.1527, 0.0804, 0.2309], ["N", "2i", 0.1462, 0.6598, 0.7957], ["N", "2i", 0.3031, 0.0767, 0.2401], ["N", "2i", 0.4197, 0.6649, 0.5974], ["H", "2i", 0.023, 0.6772, 0.3688], ["H", "2i", 0.0634, 0.3575, 0.9852], ["H", "2i", 0.0981, 0.6073, 0.1145], ["H", "2i", 0.1094, 0.6605, 0.8869], ["H", "2i", 0.1662, 0, 0.8511], ["H", "2i", 0.2274, 0.8125, 0.4148], ["H", "2i", 0.1792, 0.1873, 0.7988], ["H", "2i", 0.0768, 0.8742, 0.4581], ["H", "2i", 0.2026, 0.166, 0.9801], ["H", "2i", 0.3414, 0.5546, 0.9836], ["H", "2i", 0.4079, 0.1731, 0.3035], ["H", "2i", 0.3867, 0.4588, 0.8446], ["H", "2i", 0.3904, 0.6615, 0.4901], ["H", "2i", 0.452, 0.7976, 0.2203], ["H", "2i", 0.4491, 0.5658, 0.617], ["H", "2i", 0.437, 0.8725, 0.0584], ["H", "2i", 0.4466, -0.0032, 0.7767], ["H", "2i", 0.5113, 0.656, 0.928], ["Cl", "2i", 0.2699, 0.4788, 0.2468], ["Cl", "2i", 0.2783, 0.261, 0.5653]], "relaxed_in": "r²SCAN+rVV10", "starting_structure": "a measured one from the Crystallography Open Database"}, "values": {"mean_charges_e": {"Co": 1.21, "C": 0.27, "N": -0.98, "H": 0.18, "Cl": -0.69}, "charges_of_unlike_sites_e": {"C1": 0.51, "C2": 0.0, "C3": 0.41, "C4": -0.02, "C5": 0.49, "C6": 0.46, "C7": 0.47, "C8": 0.41, "C9": -0.01, "C10": -0.01, "N1": -1.21, "N2": -0.83, "N3": -0.83, "N4": -0.9, "N5": -0.89, "N6": -1.21, "H1": 0.04, "H2": 0.41, "H3": 0.43, "H4": 0.52, "H5": 0.04, "H6": 0.03, "H7": 0.06, "H8": 0.06, "H9": 0.03, "H10": 0.04, "H11": 0.54, "H12": 0.06, "H13": 0.43, "H14": 0.08, "H15": 0.43, "H16": 0.03, "H17": 0.05, "H18": 0.04}, "mean_basin_volumes_Å3": {"Co": 12.4, "C": 9.3, "N": 13.3, "H": 5.6, "Cl": 32.5}}, "ground_state": {"method": "r²SCAN+rVV10", "program": "our DFT code", "energy_above_hull_meV_per_atom": 156, "magnetic_order": "antiferromagnetic"}, "notes_on_the_results": {"notes": ["The basins leave out 2% of the cell, where the density is under 0.001 electrons per bohr³.", "The remaining notes are on the crystal's structure and ground state.", "Its volume ends 6% smaller than in the measured structure from which it began. The calculation leaves out thermal and zero-point expansion."]}, "run_times": {"this_property": ["Our DFT code, r²SCAN+rVV10 single point with Bader charges (74 atoms, 60 k-points, spin-polarised): 6.8 min on 16 vCPUs (Intel Xeon)."]}}